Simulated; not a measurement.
{"formula": "RbKS", "space_group": "Pnma", "property": "point defect", "of": {"defect": "Ba on Rb's site"}, "method": {"name": "HSE06 supercell at one k-point, with the atoms held where r²SCAN+rVV10 left them after a search in PBEsol, and corrected for its size", "program": "VASP 6.6.1, with our DFT code for the band gap and the permittivities, and pydefect 0.10.1 for the correction"}, "notes": ["Charges from +1 to −1 were calculated, in a supercell of 48 atoms whose images lie 12.4 Å apart. There, at one mean-value k-point, away from Γ, VASP relaxed ten defect structures with PBEsol, and then, with r²SCAN+rVV10, the best at each charge that the defect held. A relaxation stops, often at its first step in the second functional, once it is predicted to gain under 4 meV more in the first or 8 meV in the second, and that gain is counted. One that runs out of steps may have up to 50 meV left. The size correction (after Kumagai and Oba) uses a static permittivity of 7.3 to 8.0 by axis.", "Only the nearest neighbours are listed, so longer bonds may be left out.", "The remaining notes are on the crystal's structure and ground state.", "The gap in r²SCAN+rVV10 is typically 20 to 30% too narrow, by our tests."], "caution": "Some of these results are doubtful; see the notes after them.", "values": {"host_band_gap_eV": 3.41, "stable_charges": [1, 0], "transition_levels": [{"charges": "+1/0", "above_valence_band_eV": 3.33, "below_conduction_band_eV": 0.07, "kind": "shallow donor"}]}, "structure": {"cell": {"a": 8.135, "b": 4.977, "c": 9.38}, "sites": [["Rb", "4c", 0.0209, 0.25, 0.1821], ["K", "4c", 0.1502, 0.25, 0.576], ["S", "4c", 0.2635, 0.25, 0.8923]], "relaxed_in": "r²SCAN+rVV10", "starting_structure": "a calculated one from the Materials Project"}, "ground_state": {"method": "r²SCAN+rVV10", "program": "our DFT code", "energy_above_hull_meV_per_atom": 0, "magnetic_order": "none"}, "notes_on_the_results": {"notes": ["VASP then ran HSE06 on two of the defect's structures and on the perfect cell, with the atoms held. Those are the states that were stable in r²SCAN or might become so, and the hybrid hasn't tested any other charge. The valence-band top is the perfect cell's highest level, moved by r²SCAN's step from its k-point to the true top, and the gap of 3.4 eV is HSE06's by our DFT code.", "As the Fermi level rises through the gap, the defect's charge goes from +1 to 0. (+1/0) is shallow: no deeper state of its electron was found, and a hydrogen-like model with a calculated band mass of 0.32 free-electron masses binds it by roughly 0.075 eV. No negative state was found to be stable in the gap.", "Counting from the valence-band top, the study from r²SCAN+rVV10's energies, in the same gap, has (+1/0) shallow, about 0.075 eV from the conduction-band bottom by a hydrogen-like model.", "At a charge of +1, it has 5 S at 3.08 to 3.40 Å and 6 K at 3.81 to 3.94 Å, where Rb had 5 S at 3.36 to 3.63 Å and 6 K at 3.64 to 3.87 Å.", "In HSE06 some of the charge is in a band at a charge of 0, so that state is left out.", "At a charge of −1 the extra electrons spread widely from each of the search's usual starting structures that settled in PBEsol, whose conduction band lies too low. So four distorted starting structures were relaxed again at a k-point where that band lies 0.79 eV higher. None gave a settled structure with those electrons localised in the gap. A DX centre isn't ruled out.", "These further numbers aren't settled. A state at a charge of 0 isn't counted, since some of the charge is in a band. If it is counted, then by HSE06's own states, at +1 and 0, (+1/0) lies 0.18 eV inside the conduction band. The energy of so spread an electron depends on the cell. At its one k-point, the perfect crystal's lowest empty level lies 0.51 eV above the conduction-band bottom, and the electron gains up to 0.09 eV by exchange with itself.", "A shallow level's depth isn't the hybrid's own, since the model takes its mass and permittivity from the study in r²SCAN. HSE06 often makes so wide a gap too narrow, by a few tenths of an eV or, in the widest, by over 2 eV, so levels may lie further from one edge or both than is given, and one just inside the true gap may be missed.", "The remaining notes are on the crystal's structure and ground state.", "Learned potentials relaxed some other structures of this formula and put them higher, and DFT didn't calculate them, so one may still be lower."], "on_the_method": {"known_error": "Twenty donors' levels were 0.13 eV from measured ones on average, but the eight deeper than 0.1 eV were 0.3 off and the worst 1.2."}}, "run_times": {"this_property": ["Our DFT code, r²SCAN single point, 2 runs (12 atoms): 12 s (24 k-points) and 26 s (108 k-points) on 4 vCPUs (AMD EPYC).", "Our DFT code, r²SCAN single point with band energies (12 atoms, 24 k-points, bands at 54 k-points): 8 s on 16 vCPUs (AMD EPYC).", "Our DFT code, r²SCAN single point with band energies (12 atoms, 24 k-points, bands at 4 k-points): 13 s on 4 vCPUs (AMD EPYC).", "Our DFT code, HSE06 single point (12 atoms, 45 k-points): 69 s on 16 vCPUs (AMD EPYC).", "Our DFT code, r²SCAN single point with band energies (12 atoms, 54 k-points, bands at 4 k-points): 10 s on 4 vCPUs (AMD EPYC).", "Our DFT code, r²SCAN DFPT Γ-point phonons, permittivity and Born charges with their ground state (12 atoms, 54 k-points, further k-points of its own for the field's response): 37 s on 16 vCPUs (AMD EPYC).", "pydefect, finite-size charge corrections, 10 runs: 2 to 3 s each on 4 vCPUs (AMD EPYC), summing to 25 s.", "Its runs, timed or not, include those on the perfect crystal, and the semilocal search for the defect's structures."]}}